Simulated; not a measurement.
{"formula": "Y4C3", "space_group": "I-43d", "property": "second-order optical susceptibility", "method": {"name": "r²SCAN perturbation theory to third order, for the electrons at low frequency with the ions held", "program": "The DFT code, with our own scripts for the figures over directions", "known_error": "In our tests on CdTe, ZnGeP₂, GaAs and ZnO, whose gaps in r²SCAN are under 1.5 eV, the largest entries were 1.2, 1.2, 1.35 and 3.2 times those measured with infrared light (ZnO's by Zu et al., arXiv:2304.14532), and a smaller entry was far rougher."}, "notes": ["The response has local fields but no excitons, and keeps r²SCAN's own gap, which is about 0.8 eV on its k-mesh, though a mesh can miss the band edges.", "d is half of χ⁽²⁾, in Voigt's notation with x, y and z along a, b and c. Symmetry, and Kleinman's at low frequency, gives the entries that aren't listed, and all change sign in the inverted crystal.", "A powder's d is Kurtz and Perry's root mean square over orientations, which ignores phase matching. The largest d is a size, without its sign.", "A direction in square brackets is a lattice vector's.", "The remaining notes are on the crystal's structure and ground state.", "In an intermetallic compound, boride, carbide or silicide of a transition metal, the gap in r²SCAN can be too wide as well as too narrow."], "structure": {"cell": {"a": 7.879}, "sites": [["Y", "16c", 0.0447, 0.0447, 0.0447], ["C", "12a", 0.375, 0, 0.25]], "relaxed_in": "r²SCAN", "starting_structure": "a calculated one from the Alexandria database"}, "values": {"powder_d_pm_per_V": 82.2, "largest_d_with_pump_and_harmonic_polarised_alike_pm_per_V": 112, "light_polarised_for_that_d": "along [111]", "d_pm_per_V": {"d14": 97.3}, "refractive_index": 3.706, "miller_ratio_pm_per_V": 0.04}, "ground_state": {"method": "r²SCAN", "program": "dft", "energy_above_hull_meV_per_atom": 52, "magnetic_order": "none"}, "notes_on_the_results": {"notes": ["Miller's ratio is the powder's d over the cube of the mean linear susceptibility. The run bounds its own numerical error at 0.84 pm/V in an entry of d."]}, "run_times": {"this_property": ["r²SCAN DFPT Raman tensors and χ⁽²⁾ with their ground state (14 atoms, 4×4×4 k-mesh, 10×10×10 k-mesh for the density and further k-points of its own for the field's response): 7.3 min on 16 vCPUs (AMD EPYC)."]}}